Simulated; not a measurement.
{"formula": "ZnS", "space_group": "P3m1", "property": "point defect", "of": {"defect": "Zn vacancy", "site": ["Zn", "1b", "1/3", "2/3", 0.1251]}, "method": {"name": "r²SCAN supercell at one k-point, searched from several starting structures in PBEsol, corrected for its size, and set against HSE06's band edges", "program": "VASP 6.6.1, with our DFT code for the band edges and the permittivity, and pydefect 0.10.1 for the correction", "known_error": "This sort of defect wasn't checked systematically, but donors' levels deeper than 0.1 eV were 0.4 eV from measured ones on average, and anion vacancies' 0.6 eV, and localised holes were up to 0.8 eV too deep; formation energies were 0.5 eV off for Schottky and Frenkel pairs, nearly all in halides, and a like calculation of neutral oxygen vacancies was 0.8 eV off."}, "notes": ["At a charge of 0 or above, the vacancy's holes can bond the anions around it in many ways. So further starting structures brought those anions together, or moved one towards the empty site. The most promising new structures, if any, were also relaxed in r²SCAN, and count where it finds them clearly lower. A still lower one isn't ruled out.", "The remaining notes are on the crystal's structure and ground state.", "The gap in r²SCAN is typically 20 to 30% too narrow, by our tests."], "caution": "Some of these results are doubtful; see the notes after them.", "structure": {"cell": {"a": 3.81, "c": 24.91}, "sites": [["Zn", "1a", 0, 0, 0], ["Zn", "1a", 0, 0, 0.2504], ["Zn", "1a", 0, 0, 0.6253], ["Zn", "1b", "1/3", "2/3", 0.1251], ["Zn", "1b", "1/3", "2/3", 0.3755], ["Zn", "1b", "1/3", "2/3", 0.7502], ["Zn", "1c", "2/3", "1/3", 0.5004], ["Zn", "1c", "2/3", "1/3", 0.8751], ["S", "1a", 0, 0, 0.0937], ["S", "1a", 0, 0, 0.3442], ["S", "1a", 0, 0, 0.719], ["S", "1b", "1/3", "2/3", 0.2189], ["S", "1b", "1/3", "2/3", 0.4691], ["S", "1b", "1/3", "2/3", 0.8439], ["S", "1c", "2/3", "1/3", 0.594], ["S", "1c", "2/3", "1/3", 0.9688]], "relaxed_in": "r²SCAN", "starting_structure": "a calculated one from the Materials Project"}, "values": {"host_band_gap_eV": 3.38, "stable_charges": null, "transition_levels": [{"charges": "+2/0", "above_valence_band_eV": null, "below_conduction_band_eV": null}, {"charges": "0/-1", "above_valence_band_eV": null, "below_conduction_band_eV": null}, {"charges": "-1/-2", "above_valence_band_eV": 1.32, "below_conduction_band_eV": 2.06, "kind": "hole localised at the defect"}], "formation_energy_with_fermi_level_at_valence_band_top_eV": {"+2": 1.88, "+1": 2.98, "0": null, "-1": 3.16, "-2": 4.48}, "formation_energy_with_fermi_level_in_mid_gap_eV": 1.1, "growth_for_these_energies": {"favours_the_defect": "most", "chemical_potentials_from_elements_at_0_K_eV": {"Zn": -1.96}, "in_equilibrium_with": ["elemental S"]}, "opposite_growth": {"chemical_potentials_from_elements_at_0_K_eV": {"Zn": 0.0}, "in_equilibrium_with": ["elemental Zn"], "adds_to_formation_energy_eV": 1.96}, "unpaired_electrons": {"+2": 0, "0": 0, "-1": 1, "-2": 0}, "capture_of_a_carrier": {"charge_before": -1, "captures": "electron", "zero_phonon_line_eV": 2.07, "relaxation_energy_eV": 0.4, "mean_phonon_energy_meV": 29, "huang_rhys_factor": 13.6, "classical_barrier_to_nonradiative_capture_eV": 1.76, "emission_peak_if_radiative_eV": 1.67, "emission_width_at_300_K_eV": 0.35}}, "ground_state": {"method": "r²SCAN", "program": "our DFT code", "energy_above_hull_meV_per_atom": 0, "magnetic_order": "none"}, "notes_on_the_results": {"notes": ["Charges from +2 to −2 were calculated, in a supercell of 112 atoms whose images lie 10.1 Å apart. There, at one mean-value k-point, away from Γ, VASP relaxed 28 defect structures with PBEsol, and then, with r²SCAN, the best at each charge that the defect held. A relaxation stops, often at its first step in the second functional, once it is predicted to gain under 4 meV more in the first or 8 meV in the second, and that gain is counted. One that runs out of steps may have up to 50 meV left. The size correction (after Kumagai and Oba) uses a static permittivity of 8.5 to 8.6 by axis. Of three sites it is on the one that is lowest at a charge of −2, by 0.02 and 0.04 eV in PBEsol. Its other charges were started only there, and on another site its levels may differ. Of the eight sites that Zn has, only three were calculated.", "Aligned by the mean electrostatic potential, HSE06's valence-band top lies 0.46 eV below r²SCAN's, and its conduction-band bottom 0.20 eV above r²SCAN's, whose gap is 2.72 eV with the supercell's settings. Unless it is said below, a deep level stays put while those edges move, so its depth changes by that edge's shift.", "The level (0/−1) isn't settled, since if the localised hole comes out too deep, it comes out too near the valence band. At the level (−1/−2) the hole is localised on a single S (one with 3 Zn neighbours). Its energy is taken from the orbital that it empties, in the distorted cell with that orbital filled, since r²SCAN would spread it out, and moves with the valence-band top from r²SCAN to HSE06.", "At a charge of −2, its 4 nearest S (at first 2.34 Å away) move about 0.05 Å inwards. At a charge of 0, its 4 nearest S (at first 2.34 Å away) move about 0.05 Å inwards. At a charge of +2, one S atom nearby moves 2.9 Å, into the empty site, and then has 3 S at 2.21 to 2.48 Å. At a charge of −1 the defect has the localised hole. 53% of its orbital is on one S, with 13% in all on two more S nearby. The first S's 3 bonds to Zn, of 2.26 Å, lengthen by 0.07 Å. The S moves 0.21 Å relative to those neighbours.", "At a charge of −1 the defect can capture an electron from the conduction-band bottom, which frees 2.07 eV. The atoms then move, by 2.8 amu^½ Å in mass-weighted distance, and give 0.40 eV to phonons, so the emission peaks at 1.67 eV. Of that relaxation, 0.06 eV is the correction for the cell's size, mostly for the ions' polarisation beyond it. The motion and its forces are only those within the cell. By the forces that set off that motion, the phonons' mean energy is 29 meV, and so the Huang–Rhys factor is 14. That makes the band 0.25 eV wide at half its height in the cold, and 0.35 eV at 300 K. The two states' parabolas cross 1.8 eV up, which is the classical barrier to capture without light. Any error in HSE06's gap passes into these energies. Stiff modes rule the phonons' mean energy, so the Huang–Rhys factor is a lower bound. In our tests in GaN, this method's emission peaks were 0.15 to 0.9 eV too low.", "This method gives each carrier all of its band edge's move from r²SCAN to HSE06, or none of it, though a carrier may really take a part. Carriers that several atoms near the defect share are given none, which may leave the calculated state too low at a charge of +2 and 0. So the energy at a charge of 0 turns on that, and isn't settled. That leaves the list of stable charges and the levels (+2/0) and (0/−1) unsettled.", "These numbers aren't settled, and are only for information. The charges that came out stable are +2, 0, −1 and −2. With the Fermi level at the valence-band top, the formation energy came out at 2.72 eV at a charge of 0. Counted from the valence-band top, the runs put the level (+2/0) at 0.42 eV and the level (0/−1) at 0.44 eV.", "With the Fermi level less than 1.14 eV below the conduction-band bottom its energy is below zero, so it would form until it had pushed the Fermi level back.", "At a charge of +2 it has in effect become S on Zn's site beside a vacancy of S. No barrier to that change was calculated, so a plain vacancy may persist, with other levels. Only the nearest neighbours are listed, so longer bonds may be left out. HSE06 often makes so wide a gap too narrow, by a few tenths of an eV or, in the widest, by over 2 eV, so levels may lie further from one edge or both than is given, and one just inside the true gap may be missed. The edges' error also passes into the formation energies of charged states, and of those with a shallow or localised carrier.", "Another form of this crystal is 1 meV per atom lower, so this one may be unstable to a distortion that this supercell can't hold."]}, "run_times": {"this_property": ["Our DFT code, r²SCAN single point (16 atoms, 36 k-points): 10 s on 4 vCPUs (AMD EPYC).", "Our DFT code, HSE06 single point (16 atoms, 36 k-points): 42 s on 16 vCPUs (AMD EPYC).", "Our DFT code, r²SCAN single point with band energies (16 atoms, 144 k-points, bands at 4 k-points): 22 s on 4 vCPUs (AMD EPYC).", "Our DFT code, r²SCAN DFPT Γ-point phonons, permittivity and Born charges with their ground state (16 atoms, 98 k-points, further k-points of its own for the field's response): 89 s on 16 vCPUs (AMD EPYC).", "pydefect, finite-size charge corrections, 33 runs: 2 to 7 s each on 4 vCPUs, summing to 90 s.", "Its runs, timed or not, include those on the perfect crystal, and any on an element, but not those behind its hull of competing phases."]}}